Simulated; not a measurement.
{"formula": "Sr2MgRhO6", "space_group": "I4/m", "property": "relaxed structure and formation energy", "method": {"name": "r²SCAN", "program": "dft", "known_error": "On oxides and halides in our tests, it missed measured formation enthalpies by 0.07 eV per atom and volumes by 1% on average. Its competing phases and elements may have used any of our builds. Put on one zero, their energies agreed within 0.13 meV per atom in nine of ten, but about one magnetic run in fifty ended in another state."}, "notes": ["A learned potential took the relaxation's first steps, and DFT finished it. No distortion of lower symmetry was looked for, except any that an order of spins or orbitals brings, so the crystal may be unstable against one.", "The hull is built from a list of measured and predicted phases of these elements, in the same method. Most of those were relaxed by a learned potential and then loosely by DFT, which in a few left the potential's cell as it was.", "In our tests the cohesive energies of 22 transition metals missed by 0.4 eV per atom on average, and a compound carries its elements' errors in proportion.", "A label such as O1 counts that element's sites, in the structure's order.", "The formation energy is relative to fcc Sr (ferromagnetic in r²SCAN, unlike the real metal; the moments lower that metal by about 8 meV per Sr atom), hcp Mg, fcc Rh and O₂ molecules.", "Its gap is called direct or indirect in the zone of the magnetic cell, which is twice as large as the crystal's primitive cell and folds its bands.", "The calculation leaves out spin–orbit coupling, which is strong on Rh, and can change or remove the moments, and with them the order and any gap.", "r²SCAN can choose the wrong magnetic order, or give one to a crystal that really has none."], "caution": "Some of these results are doubtful; see the notes after them.", "values": {"formation_energy_eV_per_atom": -2.2, "energy_above_hull_meV_per_atom": 0, "cohesive_energy_eV_per_atom": 4.98, "band_gap_eV": 0.29, "gap_is_direct": true, "least_direct_gap_eV": 0.29, "density_g_per_cm3": 5.45, "volume_Å3_per_atom": 12.13, "magnetic_order": "antiferromagnetic", "kind_of_order_is_decided_in_this_method": true, "net_moment_μB_per_formula_unit": 0.0, "dimensions_of_bonding": 3, "is_polar": false, "nearest_neighbours_Å": {"Rh–O": 1.91, "Mg–O": 2.03, "Sr–O": 2.61}, "neighbours": {"Sr": "12 O (4 at 2.61, 4 at 2.77 and 4 at 2.98 Å) [SrO₁₂ cuboctahedron]", "Mg": "6 O (4 at 2.03 and 2 at 2.04 Å) [MgO₆ octahedron]", "Rh": "6 O (4 at 1.91 and 2 at 1.92 Å) [RhO₆ octahedron]", "O1": "1 Rh at 1.92 Å, 1 Mg at 2.04 Å and 4 Sr at 2.77 Å", "O2": "1 Rh at 1.91 Å, 1 Mg at 2.03 Å and 4 Sr (2 at 2.61 and 2 at 2.98 Å)"}, "shortest_distances_of_other_pairs_Å": {"Sr–Mg": 3.4, "Sr–Rh": 3.4, "Sr–Sr": 3.91, "Mg–Rh": 3.91}, "lowest_mixture_of_other_formulas": [{"formula": "SrRhO3", "space_group": "Cmcm", "share_of_atoms": 0.5, "formation_energy_eV_per_atom": -1.853, "structure_is_by_analogy": true}, {"formula": "SrO2", "space_group": "C2/c", "share_of_atoms": 0.3, "formation_energy_eV_per_atom": -2.097, "structure_is_from": "OQMD"}, {"formula": "MgO", "space_group": "Fm-3m", "share_of_atoms": 0.2, "formation_energy_eV_per_atom": -2.973, "structure_is_from": "the Materials Project"}], "energy_above_that_mixture_meV_per_atom": -50}, "structure": {"cell": {"a": 5.534, "c": 7.922}, "sites": [["Sr", "4d", 0, 0.5, 0.25], ["Mg", "2a", 0, 0, 0], ["Rh", "2b", 0, 0, 0.5], ["O", "4e", 0, 0, 0.2576], ["O", "8h", 0.2241, 0.2914, 0]], "relaxed_in": "r²SCAN", "before_relaxation": {"source": "a calculated one from the Alexandria database", "space_group": "I4/m", "cell": {"a": 5.597, "c": 8.064}, "sites": [["Sr", "4d", 0, 0.5, 0.25], ["Mg", "2a", 0, 0, 0], ["Rh", "2b", 0, 0, 0.5], ["O", "4e", 0, 0, 0.2565], ["O", "8h", 0.2154, 0.2977, 0]]}}, "notes_on_the_results": {"notes": ["Through its 12 O, Sr shares faces with 6 Sr, 4 Mg and 4 Rh, and corners with 12 Sr. Through its 6 O, Mg shares faces with 8 Sr, and corners with 6 Rh. Through its 6 O, Rh shares faces with 8 Sr, and corners with 6 Mg.", "The SrO₂ in the mixture lies 9 meV per atom below a measured form, which is in space group I4/mmm (COD 1010114).", "Another structure of this formula, one from Alexandria in space group P2_1/c, lies 1 meV per atom above the crystal, which counts as a tie, and has nearly the same volume.", "Without a U, the gap in r²SCAN of a compound with moments on an open d shell can be several times too narrow."]}, "run_times": {"relaxation_and_ground_state": ["The learned potential PET-MAD, first guess at the structure, which DFT may not use (10 atoms): 13 s on 4 vCPUs (AMD EPYC).", "r²SCAN single point, 3 runs (10 atoms): from 6 s (6×6×6 k-mesh, light settings) to 10 s (6×6×6 k-mesh, spin-polarised, light settings) on 4 vCPUs, summing to 24 s.", "r²SCAN single point, 6 runs (spin-polarised): from 6 s (20 atoms, 108 k-points, light settings) to 11 s (10 atoms, 9×9×9 k-mesh) on 16 vCPUs (AMD EPYC), summing to 50 s.", "r²SCAN relaxation, 2 runs (spin-polarised, 6 steps): 7 s (10 atoms, 300 k-points) and 12 s (20 atoms, 72 k-points) on 16 vCPUs (AMD EPYC).", "r²SCAN single point with band energies, 3 runs (20 atoms, 150 k-points, spin-polarised): from 5 s (bands at 6 k-points) to 20 s (bands at 99 k-points) on 16 vCPUs (AMD EPYC), summing to 35 s.", "Together these used 30 vCPU-minutes."]}}